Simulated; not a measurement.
{"material": "amorphous Al₀.₅Sm₀.₅O₁.₀₉N₀.₂₇ on Si", "family": "amorphous insulators on silicon, germanium and other cubic channels", "design": {"channel": "Si", "host": "Sm", "guest": "Al", "share": 0.5, "nitrogen": 0.2}, "what": "one cell of amorphous Al₀.₅Sm₀.₅O₁.₀₉N₀.₂₇", "formula": "Al23Sm23N12O51", "method": "Quenched from the melt with the learned potential PET-MAD, which also gave the vibrations, and relaxed with its cell in r²SCAN (our DFT code). The gap with vibrations is from one snapshot, so its difference from the gap at rest is noisy. A gap is at Γ. It passes over one filled level for every 20 anions, and up to as many empty ones that are spread over fewer than ten atoms. The optical permittivity is from r²SCAN in VASP.", "check_against_measurements": {"summary": "This method failed its check, against internal photoemission from one group on 12 channels and photoemission from seven groups on silicon. Between channels, a change in the insulator's conduction edge over the channel's valence edge was 0.68 eV off (root mean square), where 0.5 was allowed and predicting no change gives 0.70. A change of insulator was 0.69 eV off for electrons, against 0.64, and 0.87 for holes, against 0.92. Without silica, both were about twice as far off as predicting no change. Against internal photoemission, the conduction edges of insulators other than silica lay 0.5 eV too low on silicon, on average, and 0.5 eV too high on germanium. Barriers for holes were 0.7 eV too high on average, and Al₂O₃'s and HfO₂'s on silicon 0.9 to 2.3 eV too high. Nine of the alloy channels weren't compared, SiGe among them. The channel's gap, which the barrier for electrons subtracts, is unchecked, as are the density, the permittivity and the bonds.", "properties": {}}, "known_limit": "Where our DFT code holds a lanthanide's 4f shell in the core, it uses pslibrary's PAW files with an added f projector. That projector was set by agreement with VASP, so a repeat in VASP isn't wholly independent.", "caveats": ["The learned potential treated Sm as Y. DFT has Sm with its 4f shell in the core, so the edges leave out any 4f levels.", "By our own rule, a cell is partly crystallised if its cations' strongest Bragg peak is over half a perfect crystal's. Glassy ones have 0.15 to 0.4 of it, and some lie between.", "The hybrid's gaps of these glasses can miss those of real films by about 2 eV either way. Silica's is 9.9 eV against a measured 8.9 (Afanas'ev and Stesmans, 2000)."], "quench_ps": 14.4, "partly_crystallised": false, "density_g_cm3": 5.353, "optical_permittivity_zz": 3.693, "gap_ev": {"r2scan": 3.135, "hse06": 3.932, "dielectric_dependent_pbe0": 4.825, "dielectric_dependent_pbe0_with_vibrations": 4.653}, "cations": {"Al": {"anions_around": 4.043, "median_bond_angstrom": 1.807}, "Sm": {"anions_around": 6.217, "median_bond_angstrom": 2.378}}, "largest_force_left_ev_angstrom": 0.019, "structure_from_learned_potential": {"lattice_angstrom": [[11.421, 0.0, 0.0], [0.0, 11.421, 0.0], [0.0, 0.0, 11.421]], "sites_fractional": [["Al", 0.8522, 0.0258, 0.2529], ["N", 0.0627, 0.3644, 0.7286], ["N", 0.9051, 0.7781, 0.8051], ["Al", 0.0104, 0.4502, 0.1444], ["O", 0.6549, 0.9138, 0.6274], ["N", 0.3306, 0.2211, 0.207], ["O", 0.9528, 0.6883, 0.362], ["O", 0.5757, 0.419, 0.8308], ["Sm", 0.1582, 0.2397, 0.3142], ["O", 0.5099, 0.7203, 0.5422], ["Sm", 0.8869, 0.6918, 0.1797], ["O", 0.1421, 0.4154, 0.2208], ["O", 0.8459, 0.5359, 0.8671], ["N", 0.8798, 0.2066, 0.5702], ["O", 0.9552, 0.264, 0.3243], ["Al", 0.5491, 0.8026, 0.8794], ["Sm", 0.6718, 0.4442, 0.244], ["O", 0.1385, 0.0503, 0.3068], ["Al", 0.6496, 0.1837, 0.2327], ["Al", 0.4971, 0.5068, 0.9513], ["O", 0.6604, 0.7046, 0.8045], ["Al", 0.8915, 0.2555, 0.1772], ["Al", 0.5055, 0.8516, 0.6222], ["Sm", 0.0249, 0.1587, 0.9765], ["Sm", 0.3728, 0.7962, 0.1044], ["O", 0.4451, 0.1266, 0.4137], ["O", 0.3059, 0.0722, 0.7737], ["O", 0.9417, 0.9522, 0.3602], ["Sm", 0.3015, 0.9858, 0.4022], ["Sm", 0.3253, 0.4727, 0.2266], ["O", 0.7357, 0.6693, 0.4766], ["O", 0.5514, 0.7913, 0.1752], ["O", 0.7454, 0.37, 0.4214], ["Al", 0.6353, 0.6694, 0.0903], ["Al", 0.1431, 0.6919, 0.1196], ["O", 0.0006, 0.7063, 0.5853], ["Sm", 0.2042, 0.4179, 0.8511], ["O", 0.3555, 0.9531, 0.2145], ["N", 0.9519, 0.3328, 0.0504], ["O", 0.0353, 0.5897, 0.0856], ["Sm", 0.5785, 0.7118, 0.3668], ["Al", 0.4514, 0.4327, 0.7349], ["O", 0.5618, 0.0658, 0.1813], ["O", 0.4229, 0.9647, 0.5605], ["Al", 0.0787, 0.9073, 0.2852], ["Al", 0.3323, 0.0243, 0.9182], ["Sm", 0.0201, 0.0722, 0.5124], ["Sm", 0.9726, 0.5418, 0.7156], ["O", 0.9363, 0.1101, 0.1506], ["Al", 0.3241, 0.2674, 0.0511], ["N", 0.1453, 0.8664, 0.7565], ["O", 0.0312, 0.1147, 0.7669], ["Sm", 0.6442, 0.6165, 0.6397], ["Al", 0.4084, 0.0856, 0.1587], ["Al", 0.8331, 0.2416, 0.4196], ["O", 0.7971, 0.4951, 0.6253], ["Al", 0.4096, 0.4957, 0.4771], ["O", 0.3884, 0.4136, 0.0387], ["O", 0.1665, 0.8441, 0.4019], ["O", 0.2174, 0.7383, 0.9895], ["O", 0.5055, 0.6775, 0.9851], ["O", 0.5129, 0.4714, 0.5975], ["N", 0.1944, 0.1661, 0.5167], ["O", 0.8902, 0.9775, 0.945], ["O", 0.384, 0.5348, 0.833], ["N", 0.3308, 0.3681, 0.4097], ["O", 0.8792, 0.4843, 0.2317], ["N", 0.7707, 0.9185, 0.1745], ["O", 0.3309, 0.34, 0.7072], ["O", 0.4816, 0.5428, 0.3426], ["O", 0.1922, 0.269, 0.9753], ["Sm", 0.3765, 0.1603, 0.6179], ["O", 0.4128, 0.8981, 0.9501], ["Sm", 0.7129, 0.3196, 0.6432], ["Sm", 0.8605, 0.8108, 0.4738], ["Sm", 0.8715, 0.5201, 0.4358], ["O", 0.9302, 0.9296, 0.6133], ["O", 0.3946, 0.1319, 0.008], ["Sm", 0.6129, 0.0539, 0.4909], ["Sm", 0.1339, 0.659, 0.4517], ["O", 0.6975, 0.6332, 0.2351], ["O", 0.7382, 0.2771, 0.144], ["O", 0.5708, 0.1963, 0.6178], ["O", 0.5529, 0.2961, 0.2747], ["O", 0.1417, 0.59, 0.7923], ["O", 0.17, 0.016, 0.9431], ["O", 0.044, 0.4882, 0.5006], ["Al", 0.7733, 0.895, 0.019], ["Al", 0.7982, 0.6821, 0.8765], ["O", 0.2815, 0.565, 0.5315], ["N", 0.7503, 0.1234, 0.3427], ["Sm", 0.2793, 0.718, 0.8062], ["N", 0.0534, 0.8212, 0.1534], ["Al", 0.0109, 0.816, 0.692], ["O", 0.264, 0.654, 0.2094], ["Al", 0.9569, 0.2464, 0.7133], ["Al", 0.158, 0.0231, 0.7782], ["Sm", 0.7941, 0.9451, 0.7663], ["Al", 0.4201, 0.2572, 0.3397], ["N", 0.7697, 0.7299, 0.0238], ["O", 0.6233, 0.5044, 0.055], ["O", 0.6599, 0.9144, 0.9092], ["O", 0.4549, 0.7984, 0.7557], ["Al", 0.6227, 0.9244, 0.2226], ["Sm", 0.7803, 0.385, 0.9509], ["O", 0.825, 0.2686, 0.802], ["Sm", 0.0456, 0.8538, 0.9481], ["Sm", 0.184, 0.375, 0.566], ["O", 0.616, 0.9001, 0.3742]]}, "structure_after_r2scan": {"lattice_angstrom": [[11.347, 0.085, -0.099], [0.085, 11.847, 0.091], [-0.099, 0.091, 11.686]], "sites_fractional": [["Al", 0.855, 0.0302, 0.2461], ["N", 0.0659, 0.3583, 0.7316], ["N", 0.9082, 0.7879, 0.8096], ["Al", 0.0061, 0.4533, 0.1546], ["O", 0.6625, 0.9053, 0.6219], ["N", 0.3313, 0.2155, 0.2076], ["O", 0.944, 0.693, 0.3721], ["O", 0.5792, 0.3911, 0.8328], ["Sm", 0.1544, 0.2329, 0.3116], ["O", 0.4976, 0.7378, 0.5368], ["Sm", 0.8864, 0.6947, 0.1849], ["O", 0.1404, 0.4156, 0.228], ["O", 0.8595, 0.5455, 0.8758], ["N", 0.8802, 0.2126, 0.5661], ["O", 0.949, 0.2713, 0.3215], ["Al", 0.5717, 0.7914, 0.8704], ["Sm", 0.6675, 0.4459, 0.2439], ["O", 0.1313, 0.0443, 0.3097], ["Al", 0.6504, 0.1851, 0.2307], ["Al", 0.5005, 0.4678, 0.9486], ["O", 0.6722, 0.6931, 0.8063], ["Al", 0.8892, 0.2575, 0.1769], ["Al", 0.5101, 0.8574, 0.6229], ["Sm", 0.0096, 0.1697, 0.9661], ["Sm", 0.3692, 0.8061, 0.1007], ["O", 0.4498, 0.1235, 0.4107], ["O", 0.2939, 0.0801, 0.7769], ["O", 0.9372, 0.9483, 0.353], ["Sm", 0.301, 0.9855, 0.4071], ["Sm", 0.3274, 0.4653, 0.2255], ["O", 0.7215, 0.6652, 0.4714], ["O", 0.5543, 0.806, 0.1775], ["O", 0.7405, 0.3682, 0.4242], ["Al", 0.6323, 0.6797, 0.0831], ["Al", 0.1466, 0.6871, 0.1247], ["O", 0.0021, 0.7076, 0.595], ["Sm", 0.2126, 0.4137, 0.8535], ["O", 0.3574, 0.9567, 0.2204], ["N", 0.9505, 0.3412, 0.0602], ["O", 0.0363, 0.5892, 0.1012], ["Sm", 0.5616, 0.7131, 0.3592], ["Al", 0.4575, 0.4264, 0.7354], ["O", 0.564, 0.0667, 0.189], ["O", 0.4304, 0.9729, 0.5683], ["Al", 0.0773, 0.9032, 0.2893], ["Al", 0.3141, 0.0328, 0.9201], ["Sm", 0.0155, 0.0693, 0.509], ["Sm", 0.9789, 0.5436, 0.7164], ["O", 0.9372, 0.1186, 0.1502], ["Al", 0.3206, 0.2562, 0.0546], ["N", 0.1453, 0.8703, 0.7542], ["O", 0.0231, 0.1078, 0.7474], ["Sm", 0.6321, 0.6218, 0.6376], ["Al", 0.4089, 0.0829, 0.1643], ["Al", 0.8307, 0.2458, 0.4164], ["O", 0.7906, 0.4995, 0.63], ["Al", 0.4146, 0.4777, 0.4742], ["O", 0.3901, 0.3918, 0.031], ["O", 0.1662, 0.844, 0.4053], ["O", 0.2084, 0.7277, 0.9923], ["O", 0.5102, 0.7109, 0.9852], ["O", 0.5159, 0.4638, 0.6005], ["N", 0.1949, 0.1623, 0.5112], ["O", 0.8836, 0.9848, 0.946], ["O", 0.405, 0.5269, 0.8363], ["N", 0.3379, 0.3566, 0.4093], ["O", 0.8757, 0.4914, 0.2369], ["N", 0.7737, 0.9296, 0.1645], ["O", 0.3365, 0.3405, 0.7093], ["O", 0.4902, 0.5304, 0.3502], ["O", 0.1874, 0.2646, 0.9808], ["Sm", 0.3778, 0.159, 0.6212], ["O", 0.3653, 0.8976, 0.9386], ["Sm", 0.712, 0.322, 0.6426], ["Sm", 0.8365, 0.8202, 0.4702], ["Sm", 0.8638, 0.5237, 0.4408], ["O", 0.9282, 0.9249, 0.6093], ["O", 0.3871, 0.1227, 0.0147], ["Sm", 0.62, 0.0547, 0.4879], ["Sm", 0.1333, 0.6629, 0.46], ["O", 0.6842, 0.6345, 0.2238], ["O", 0.735, 0.2785, 0.1438], ["O", 0.5782, 0.1898, 0.617], ["O", 0.5514, 0.2919, 0.2716], ["O", 0.1583, 0.5859, 0.7881], ["O", 0.1527, 0.026, 0.9357], ["O", 0.0401, 0.4951, 0.5135], ["Al", 0.7687, 0.8997, 0.0144], ["Al", 0.81, 0.6878, 0.8804], ["O", 0.2874, 0.5497, 0.521], ["N", 0.7574, 0.1275, 0.3382], ["Sm", 0.2872, 0.7299, 0.8169], ["N", 0.0632, 0.816, 0.162], ["Al", 0.0097, 0.8168, 0.6929], ["O", 0.2751, 0.6487, 0.2059], ["Al", 0.9611, 0.2446, 0.7065], ["Al", 0.15, 0.0218, 0.7748], ["Sm", 0.8017, 0.9597, 0.7643], ["Al", 0.4227, 0.2497, 0.3377], ["N", 0.77, 0.7388, 0.0214], ["O", 0.6144, 0.5104, 0.0445], ["O", 0.6589, 0.9126, 0.8995], ["O", 0.4709, 0.7994, 0.7548], ["Al", 0.6312, 0.927, 0.2245], ["Sm", 0.7846, 0.3929, 0.947], ["O", 0.8399, 0.2663, 0.8062], ["Sm", 0.0451, 0.86, 0.9551], ["Sm", 0.1842, 0.3735, 0.5628], ["O", 0.6464, 0.8943, 0.3736]]}, "run_times": ["r²SCAN and HSE06 on the channel's crystal in our DFT code (8 atoms): 26 s on 16 vCPUs (Intel Xeon).", "melt, quench and vibrations of the glass with PET-MAD, 6 runs (109 atoms): 2,143 to 3,160 s each on 4 vCPUs (AMD EPYC).", "r²SCAN relaxation of the glass in our DFT code, 6 runs (109 atoms): 194 to 460 s each on 16 vCPUs (AMD EPYC, Intel Xeon).", "levels of the glass in our DFT code, once with HSE06 and twice with dielectric-dependent PBE0, 6 runs (109 atoms): 229 to 489 s each on 16 vCPUs (AMD EPYC, Intel Xeon).", "melt and quench of the insulator on the channel with PET-MAD, 10 runs (225 atoms): 534 to 1,779 s each on 16 vCPUs (AMD EPYC, Intel Xeon).", "r²SCAN relaxation of the stack in our DFT code, 10 runs (225 atoms): 132 to 338 s each on 16 vCPUs (AMD EPYC, Intel Xeon)."]}